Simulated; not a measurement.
{"formula": "ZnPtF6", "space_group": "R-3", "property": "surface energy and band edges", "of": {"face": "(0 0 0 1)", "termination": "half a plane of Zn, with 3 F at 1.17 Å beneath it as cut"}, "method": {"name": "r²SCAN on a slab, with HSE06 for the band edges that are marked so", "program": "dft", "known_error": "In our tests on ten faces, ionisation energies were on average 0.4 eV off in HSE06 and 0.8 in r²SCAN, and up to 1.1 and 1.7 too low (MgO), and seven faces' affinities 0.3 and 0.4 eV off on average, and up to 0.9 and 1.2; the surface energy is untested."}, "notes": ["The band edges are the crystal's own, and leave out the face's states in the gap.", "The cut leaves half of one plane on each side, and a face that ends in a whole plane can have very different values.", "The cut breaks 14.0 Zn–F (2.02 Å) bonds per nm², for the two new faces together.", "The slab is bare and stoichiometric. A learned potential (PET-OMat) chose its cut and starting positions, from which r²SCAN relaxed it, with its middle held. A reconstruction may have been missed.", "The remaining notes are on the crystal's structure and ground state.", "In our tests on compounds of Rh, Ir, Pd, Pt or Au with oxygen or a halogen, the gap in r²SCAN was typically 30 to 50% narrower than HSE06's, which may itself be too wide.", "With spin–orbit coupling a gap in r²SCAN is usually too narrow, so it needn't be nearer the real one than the gap without."], "caution": "Some of these results are doubtful; see the notes after them.", "structure": {"cell": {"a": 4.97, "c": 13.79}, "sites": [["Zn", "3a", 0, 0, 0], ["Pt", "3b", 0, 0, 0.5], ["F", "18f", 0.0084, 0.3555, 0.2489]], "relaxed_in": "r²SCAN", "starting_structure": "a measured one from the Crystallography Open Database", "slab": {"atoms": 80, "thickness_A": 23.0, "surface_cell": {"a": 4.97, "b": 8.61, "gamma": 90.0}}}, "values": {"surface_energy_J_per_m2": 0.75, "ionisation_energy_eV": 9.64, "electron_affinity_eV": 6.93, "ionisation_energy_hse06_eV": 10.92, "electron_affinity_hse06_eV": 6.55, "gap_at_face_eV": 1.58, "filled_surface_states_above_valence_top_eV": 1.13, "tensile_surface_stress_averaged_over_directions_N_per_m": -1.2, "outer_atoms_move_out_from_slab_middle_A": {"Zn": -1.94}}, "ground_state": {"method": "r²SCAN", "program": "dft", "energy_above_hull_meV_per_atom": 0, "magnetic_order": "none"}, "notes_on_the_results": {"notes": ["Relaxing forms new Zn–F bonds of 2.09 Å in place of severed ones.", "It moves Zn atoms by up to 1.9 Å, so the values are of a face that has rearranged, and may no longer end as it was cut.", "The values leave out spin–orbit coupling, which takes the crystal's gap from 2.71 to 2.60 eV, and can move both band edges."]}, "run_times": {"this_property": ["The learned potential PET-OMat, first guess at the structure, which DFT may not use (8 atoms): 11 s on 4 vCPUs (AMD EPYC).", "The learned potential PET-OMat, screening and relaxations of candidate slabs, 3 runs (at most 128 atoms): from 80 s (1 face) to 5.5 min (14 faces) on 16 vCPUs (Intel Xeon), summing to 8.6 min.", "r²SCAN relaxation in a fixed cell, 6 runs (cell with vacuum): from 12 s (24 atoms, 12 k-points, 6 steps) to 45 s (80 atoms, 8 k-points, 5 steps) on 16 vCPUs (AMD EPYC), summing to 2.8 min.", "r²SCAN single point, 8 runs (cell with vacuum): from 9 s (24 atoms, 20 k-points) to 45 s (80 atoms, 15 k-points) on 16 vCPUs (AMD EPYC), summing to 2.9 min.", "r²SCAN single point, 4 runs: from 9 s (8 atoms, 140 k-points) to 17 s (16 atoms, 90 k-points) on 4 vCPUs (AMD EPYC), summing to 52 s.", "r²SCAN single point with band energies, 3 runs (cell with vacuum): from 47 s (40 atoms, 20 k-points, bands at 38 k-points) to 75 s (80 atoms, 15 k-points, bands at 29 k-points) on 16 vCPUs (AMD EPYC), summing to 3.0 min.", "r²SCAN single point with band energies, 2 runs (8 atoms, bands at 1 k-point): 5 s (81 k-points) and 6 s (98 k-points) on 4 vCPUs (AMD EPYC).", "HSE06 single point with band energies (8 atoms, 98 k-points, bands at 1 k-point): 11 s on 16 vCPUs (AMD EPYC).", "HSE06 single point, 3 runs (cell with vacuum): from 2.6 min (24 atoms, 9 k-points) to 20 min (56 atoms, 4 k-points) on 16 vCPUs (AMD EPYC), summing to 34 min.", "Together these used 14 vCPU-hours.", "These runs were for 3 cuts of its faces together."]}}